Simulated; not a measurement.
{"series": "Pairs of H in oxygen vacancies in amorphous In–Ga–Zn oxide (In:Ga:Zn = 2:1:3)", "what_changes": "the site, named by the metals about the O that was taken out", "about": "These values are gathered from the members' own records, and the series may have further members that aren't given here. A pair of members is compared in the methods that have both. The methods disagree on it if two put it in opposite orders, each by more than any stated margin, and it's otherwise too close to tell if one is within that margin. Signs are counted likewise. A percentage is null where the mean size is within the margin. Agreement between methods doesn't show that they're right.", "quantities": [{"quantity": "the level (+2/0) from the conduction edge, in eV", "methods_and_checks": ["Plane-wave PAW DFT, in periodic amorphous cells of about 72 metal atoms that a learned potential quenched and r²SCAN relaxed. r²SCAN found the structures, and the hybrids are single points there. DD-PBE0 has 1/ε∞ of exact exchange, and HISS is a double range-separated hybrid. \"HSE06, relaxed\" is no single point, but has each structure converged again in HSE06. At each charge DFT relaxed starting structures about the site, and for a full shell that stayed there a learned potential proposed more. The lowest form at the site was taken, which needn't be the lowest in the cell. Where hops were searched, it then settled, step by step, into any lower minimum that it reaches with its electrons kept, either over less than 0.2 eV or, if that minimum is no hop away, by a way no higher than its lowest hop. Values are for the settled form unless they say otherwise. At charge 0 only forms with both H on metals were searched, and others may lie lower. At +2, which was searched less widely, the pair is H₂, or one H on metal with a hydroxyl near it. A formation energy has the Fermi level at the conduction edge, counts O from ½O₂ and H from ½H₂ at rest, and has Kumagai and Oba's correction for a charge's images. A level (q/q′) is the Fermi level at which those charges tie. Levels are counted from the same method's conduction edge in the perfect cell, with its atoms at rest, so a negative one is in the gap and a positive one in the band. A site that has no such form, as one that traps nothing, has no value. From each method's conduction edge, 29 levels lay on average 0.57 eV higher in r²SCAN than in the RPA with G₀W₀'s edge, and 0.40 higher in HSE06 (19 and 14% of G₀W₀'s gap). DD-PBE0's and HISS's differed from the RPA's by 2 and 5% of it (root mean squares), though their gaps are 17% wider. In a larger sample r²SCAN's offset from the RPA was about 60% greater in Ga₂O₃ than in In-rich films, and HSE06's 35% (from seven and eight levels), so both probably understate a fall in levels with Ga. Shallow forms may ionise in a larger cell, and are commonest in films with little Ga. We found no measured thermodynamic level or formation energy of this defect in an amorphous film, so those and their trends with composition are unchecked. HSE06's gap of amorphous InGaZnO₄ is 21% under measured ones, and DD-PBE0's and HISS's are 8 to 9% over."], "members": [{"member": "cell 1, site 143 (InZn2)", "note": "Its defect led to a lower form of the cell.", "r²SCAN": 0.57, "HSE06": 0.43, "DD-PBE0": 0.08, "HISS": 0.05, "HSE06, relaxed": 0.41}, {"member": "cell 2, site 155 (InGaZn2)", "r²SCAN": 0.74, "HSE06": 0.63, "DD-PBE0": 0.29, "HISS": 0.27, "HSE06, relaxed": 0.6}, {"member": "cell 3, site 135 (In4)", "note": "Its defect led to a lower form of the cell.", "r²SCAN": 0.96, "HSE06": 0.83, "DD-PBE0": 0.48, "HISS": 0.51, "HSE06, relaxed": 0.78}, {"member": "cell 4, site 109 (GaZn3)", "r²SCAN": 0.97, "HSE06": 0.84, "DD-PBE0": 0.49, "HISS": 0.47, "HSE06, relaxed": 0.8}, {"member": "cell 5, site 154 (In3Zn)", "r²SCAN": 0.87, "HSE06": 0.74, "DD-PBE0": 0.4, "HISS": 0.43, "HSE06, relaxed": 0.71}, {"member": "cell 6, site 119 (In3Zn)", "r²SCAN": 1.13, "HSE06": 0.99, "DD-PBE0": 0.66, "HISS": 0.67, "HSE06, relaxed": 0.96}, {"member": "cell 7, site 161 (In2Zn2)", "r²SCAN": 0.84, "HSE06": 0.68, "DD-PBE0": 0.34, "HISS": 0.33, "HSE06, relaxed": 0.65}], "agreement": {"margin": 0.05, "all methods": {"on_each_member's_sign": {"agree": 6, "disagree": 0, "too_close_to_tell": 1}, "on_each_pair's_order": {"agree": 17, "disagree": 0, "too_close_to_tell": 4}}, "HSE06 against r²SCAN": {"on_each_member's_sign": {"agree": 7, "disagree": 0}, "on_each_pair's_order": {"agree": 18, "disagree": 0, "too_close_to_tell": 3}, "mean_difference": -0.134, "mean_absolute_difference_as_percent_of_the_mean_size": 15.5, "mean_absolute_difference_in_changes_between_members_as_percent_of_their_mean_size": 8.0}, "DD-PBE0 against r²SCAN": {"on_each_member's_sign": {"agree": 7, "disagree": 0}, "on_each_pair's_order": {"agree": 18, "disagree": 0, "too_close_to_tell": 3}, "mean_difference": -0.477, "mean_absolute_difference_as_percent_of_the_mean_size": 54.9, "mean_absolute_difference_in_changes_between_members_as_percent_of_their_mean_size": 8.8}, "HISS against r²SCAN": {"on_each_member's_sign": {"agree": 6, "disagree": 0, "too_close_to_tell": 1}, "on_each_pair's_order": {"agree": 18, "disagree": 0, "too_close_to_tell": 3}, "mean_difference": -0.479, "mean_absolute_difference_as_percent_of_the_mean_size": 55.1, "mean_absolute_difference_in_changes_between_members_as_percent_of_their_mean_size": 17.7}, "HSE06, relaxed against r²SCAN": {"on_each_member's_sign": {"agree": 7, "disagree": 0}, "on_each_pair's_order": {"agree": 18, "disagree": 0, "too_close_to_tell": 3}, "mean_difference": -0.167, "mean_absolute_difference_as_percent_of_the_mean_size": 19.2, "mean_absolute_difference_in_changes_between_members_as_percent_of_their_mean_size": 8.8}}}, {"quantity": "the level (+2/0) from the conduction edge once each charge has made the most downhill of its lowest few hops, if any, in eV", "methods_and_checks": ["Plane-wave PAW DFT, in periodic amorphous cells of about 72 metal atoms that a learned potential quenched and r²SCAN relaxed. r²SCAN found the structures, and the hybrids are single points there. DD-PBE0 has 1/ε∞ of exact exchange, and HISS is a double range-separated hybrid. \"HSE06, relaxed\" is no single point, but has each structure converged again in HSE06. At each charge DFT relaxed starting structures about the site, and for a full shell that stayed there a learned potential proposed more. The lowest form at the site was taken, which needn't be the lowest in the cell. Where hops were searched, it then settled, step by step, into any lower minimum that it reaches with its electrons kept, either over less than 0.2 eV or, if that minimum is no hop away, by a way no higher than its lowest hop. Values are for the settled form unless they say otherwise. At charge 0 only forms with both H on metals were searched, and others may lie lower. At +2, which was searched less widely, the pair is H₂, or one H on metal with a hydroxyl near it. A formation energy has the Fermi level at the conduction edge, counts O from ½O₂ and H from ½H₂ at rest, and has Kumagai and Oba's correction for a charge's images. A level (q/q′) is the Fermi level at which those charges tie. Levels are counted from the same method's conduction edge in the perfect cell, with its atoms at rest, so a negative one is in the gap and a positive one in the band. A site that has no such form, as one that traps nothing, has no value. From each method's conduction edge, 29 levels lay on average 0.57 eV higher in r²SCAN than in the RPA with G₀W₀'s edge, and 0.40 higher in HSE06 (19 and 14% of G₀W₀'s gap). DD-PBE0's and HISS's differed from the RPA's by 2 and 5% of it (root mean squares), though their gaps are 17% wider. In a larger sample r²SCAN's offset from the RPA was about 60% greater in Ga₂O₃ than in In-rich films, and HSE06's 35% (from seven and eight levels), so both probably understate a fall in levels with Ga. Shallow forms may ionise in a larger cell, and are commonest in films with little Ga. We found no measured thermodynamic level or formation energy of this defect in an amorphous film, so those and their trends with composition are unchecked. HSE06's gap of amorphous InGaZnO₄ is 21% under measured ones, and DD-PBE0's and HISS's are 8 to 9% over."], "members": [{"member": "cell 1, site 143 (InZn2)", "note": "Its defect led to a lower form of the cell.", "r²SCAN": 0.57, "HSE06": 0.43, "DD-PBE0": 0.08, "HISS": 0.05, "HSE06, relaxed": 0.41}, {"member": "cell 2, site 155 (InGaZn2)", "r²SCAN": 0.74, "HSE06": 0.63, "DD-PBE0": 0.29, "HISS": 0.27, "HSE06, relaxed": 0.6}, {"member": "cell 3, site 135 (In4)", "note": "Its defect led to a lower form of the cell.", "r²SCAN": 0.96, "HSE06": 0.83, "DD-PBE0": 0.48, "HISS": 0.51, "HSE06, relaxed": 0.78}, {"member": "cell 4, site 109 (GaZn3)", "r²SCAN": 0.97, "HSE06": 0.84, "DD-PBE0": 0.49, "HISS": 0.47, "HSE06, relaxed": 0.8}, {"member": "cell 5, site 154 (In3Zn)", "r²SCAN": 0.87, "HSE06": 0.74, "DD-PBE0": 0.4, "HISS": 0.43, "HSE06, relaxed": 0.71}, {"member": "cell 6, site 119 (In3Zn)", "r²SCAN": 1.13, "HSE06": 0.99, "DD-PBE0": 0.66, "HISS": 0.67, "HSE06, relaxed": 0.96}, {"member": "cell 7, site 161 (In2Zn2)", "r²SCAN": 0.71, "HSE06": 0.53, "DD-PBE0": 0.19, "HISS": 0.26, "HSE06, relaxed": 0.5}], "agreement": {"margin": 0.05, "all methods": {"on_each_member's_sign": {"agree": 6, "disagree": 0, "too_close_to_tell": 1}, "on_each_pair's_order": {"agree": 18, "disagree": 0, "too_close_to_tell": 3}}, "HSE06 against r²SCAN": {"on_each_member's_sign": {"agree": 7, "disagree": 0}, "on_each_pair's_order": {"agree": 19, "disagree": 0, "too_close_to_tell": 2}, "mean_difference": -0.137, "mean_absolute_difference_as_percent_of_the_mean_size": 16.1, "mean_absolute_difference_in_changes_between_members_as_percent_of_their_mean_size": 9.9}, "DD-PBE0 against r²SCAN": {"on_each_member's_sign": {"agree": 7, "disagree": 0}, "on_each_pair's_order": {"agree": 19, "disagree": 0, "too_close_to_tell": 2}, "mean_difference": -0.48, "mean_absolute_difference_as_percent_of_the_mean_size": 56.5, "mean_absolute_difference_in_changes_between_members_as_percent_of_their_mean_size": 10.7}, "HISS against r²SCAN": {"on_each_member's_sign": {"agree": 6, "disagree": 0, "too_close_to_tell": 1}, "on_each_pair's_order": {"agree": 18, "disagree": 0, "too_close_to_tell": 3}, "mean_difference": -0.47, "mean_absolute_difference_as_percent_of_the_mean_size": 55.3, "mean_absolute_difference_in_changes_between_members_as_percent_of_their_mean_size": 14.9}, "HSE06, relaxed against r²SCAN": {"on_each_member's_sign": {"agree": 7, "disagree": 0}, "on_each_pair's_order": {"agree": 19, "disagree": 0, "too_close_to_tell": 2}, "mean_difference": -0.17, "mean_absolute_difference_as_percent_of_the_mean_size": 20.0, "mean_absolute_difference_in_changes_between_members_as_percent_of_their_mean_size": 10.7}}}, {"quantity": "the formation energy at charge +2, in eV", "methods_and_checks": ["Plane-wave PAW DFT, in periodic amorphous cells of about 72 metal atoms that a learned potential quenched and r²SCAN relaxed. r²SCAN found the structures, and the hybrids are single points there. DD-PBE0 has 1/ε∞ of exact exchange, and HISS is a double range-separated hybrid. \"HSE06, relaxed\" is no single point, but has each structure converged again in HSE06. At each charge DFT relaxed starting structures about the site, and for a full shell that stayed there a learned potential proposed more. The lowest form at the site was taken, which needn't be the lowest in the cell. Where hops were searched, it then settled, step by step, into any lower minimum that it reaches with its electrons kept, either over less than 0.2 eV or, if that minimum is no hop away, by a way no higher than its lowest hop. Values are for the settled form unless they say otherwise. At charge 0 only forms with both H on metals were searched, and others may lie lower. At +2, which was searched less widely, the pair is H₂, or one H on metal with a hydroxyl near it. A formation energy has the Fermi level at the conduction edge, counts O from ½O₂ and H from ½H₂ at rest, and has Kumagai and Oba's correction for a charge's images. A level (q/q′) is the Fermi level at which those charges tie. Levels are counted from the same method's conduction edge in the perfect cell, with its atoms at rest, so a negative one is in the gap and a positive one in the band. A site that has no such form, as one that traps nothing, has no value. From each method's conduction edge, 29 levels lay on average 0.57 eV higher in r²SCAN than in the RPA with G₀W₀'s edge, and 0.40 higher in HSE06 (19 and 14% of G₀W₀'s gap). DD-PBE0's and HISS's differed from the RPA's by 2 and 5% of it (root mean squares), though their gaps are 17% wider. In a larger sample r²SCAN's offset from the RPA was about 60% greater in Ga₂O₃ than in In-rich films, and HSE06's 35% (from seven and eight levels), so both probably understate a fall in levels with Ga. Shallow forms may ionise in a larger cell, and are commonest in films with little Ga. We found no measured thermodynamic level or formation energy of this defect in an amorphous film, so those and their trends with composition are unchecked. HSE06's gap of amorphous InGaZnO₄ is 21% under measured ones, and DD-PBE0's and HISS's are 8 to 9% over."], "members": [{"member": "cell 1, site 143 (InZn2)", "note": "Its defect led to a lower form of the cell.", "r²SCAN": 2.01, "HSE06": 2.18, "DD-PBE0": 2.86, "HISS": 3.08, "HSE06, relaxed": 2.22}, {"member": "cell 2, site 155 (InGaZn2)", "note": "Its own metals are InZn3.", "r²SCAN": 3.24, "HSE06": 3.37, "DD-PBE0": 4.06, "HISS": 4.29, "HSE06, relaxed": 3.42}, {"member": "cell 3, site 135 (In4)", "note": "Its defect led to a lower form of the cell.", "r²SCAN": 2.15, "HSE06": 2.22, "DD-PBE0": 2.91, "HISS": 3.09, "HSE06, relaxed": 2.28}, {"member": "cell 4, site 109 (GaZn3)", "r²SCAN": 1.71, "HSE06": 1.78, "DD-PBE0": 2.46, "HISS": 2.55, "HSE06, relaxed": 1.87}, {"member": "cell 5, site 154 (In3Zn)", "r²SCAN": 1.88, "HSE06": 2.04, "DD-PBE0": 2.73, "HISS": 2.94, "HSE06, relaxed": 2.11}, {"member": "cell 6, site 119 (In3Zn)", "r²SCAN": 1.75, "HSE06": 1.78, "DD-PBE0": 2.46, "HISS": 2.59, "HSE06, relaxed": 1.84}, {"member": "cell 7, site 161 (In2Zn2)", "r²SCAN": 2.33, "HSE06": 2.51, "DD-PBE0": 3.2, "HISS": 3.41, "HSE06, relaxed": 2.57}], "agreement": {"margin": 0.05, "all methods": {"on_each_member's_sign": {"agree": 7, "disagree": 0}, "on_each_pair's_order": {"agree": 19, "disagree": 0, "too_close_to_tell": 2}}, "HSE06 against r²SCAN": {"on_each_member's_sign": {"agree": 7, "disagree": 0}, "on_each_pair's_order": {"agree": 19, "disagree": 0, "too_close_to_tell": 2}, "mean_difference": 0.116, "mean_absolute_difference_as_percent_of_the_mean_size": 5.4, "mean_absolute_difference_in_changes_between_members_as_percent_of_their_mean_size": 12.3}, "DD-PBE0 against r²SCAN": {"on_each_member's_sign": {"agree": 7, "disagree": 0}, "on_each_pair's_order": {"agree": 19, "disagree": 0, "too_close_to_tell": 2}, "mean_difference": 0.801, "mean_absolute_difference_as_percent_of_the_mean_size": 37.2, "mean_absolute_difference_in_changes_between_members_as_percent_of_their_mean_size": 12.8}, "HISS against r²SCAN": {"on_each_member's_sign": {"agree": 7, "disagree": 0}, "on_each_pair's_order": {"agree": 19, "disagree": 0, "too_close_to_tell": 2}, "mean_difference": 0.983, "mean_absolute_difference_as_percent_of_the_mean_size": 45.7, "mean_absolute_difference_in_changes_between_members_as_percent_of_their_mean_size": 21.6}, "HSE06, relaxed against r²SCAN": {"on_each_member's_sign": {"agree": 7, "disagree": 0}, "on_each_pair's_order": {"agree": 20, "disagree": 0, "too_close_to_tell": 1}, "mean_difference": 0.177, "mean_absolute_difference_as_percent_of_the_mean_size": 8.2, "mean_absolute_difference_in_changes_between_members_as_percent_of_their_mean_size": 11.6}}}, {"quantity": "the formation energy at charge 0, in eV", "methods_and_checks": ["Plane-wave PAW DFT, in periodic amorphous cells of about 72 metal atoms that a learned potential quenched and r²SCAN relaxed. r²SCAN found the structures, and the hybrids are single points there. DD-PBE0 has 1/ε∞ of exact exchange, and HISS is a double range-separated hybrid. \"HSE06, relaxed\" is no single point, but has each structure converged again in HSE06. At each charge DFT relaxed starting structures about the site, and for a full shell that stayed there a learned potential proposed more. The lowest form at the site was taken, which needn't be the lowest in the cell. Where hops were searched, it then settled, step by step, into any lower minimum that it reaches with its electrons kept, either over less than 0.2 eV or, if that minimum is no hop away, by a way no higher than its lowest hop. Values are for the settled form unless they say otherwise. At charge 0 only forms with both H on metals were searched, and others may lie lower. At +2, which was searched less widely, the pair is H₂, or one H on metal with a hydroxyl near it. A formation energy has the Fermi level at the conduction edge, counts O from ½O₂ and H from ½H₂ at rest, and has Kumagai and Oba's correction for a charge's images. A level (q/q′) is the Fermi level at which those charges tie. Levels are counted from the same method's conduction edge in the perfect cell, with its atoms at rest, so a negative one is in the gap and a positive one in the band. A site that has no such form, as one that traps nothing, has no value. From each method's conduction edge, 29 levels lay on average 0.57 eV higher in r²SCAN than in the RPA with G₀W₀'s edge, and 0.40 higher in HSE06 (19 and 14% of G₀W₀'s gap). DD-PBE0's and HISS's differed from the RPA's by 2 and 5% of it (root mean squares), though their gaps are 17% wider. In a larger sample r²SCAN's offset from the RPA was about 60% greater in Ga₂O₃ than in In-rich films, and HSE06's 35% (from seven and eight levels), so both probably understate a fall in levels with Ga. Shallow forms may ionise in a larger cell, and are commonest in films with little Ga. We found no measured thermodynamic level or formation energy of this defect in an amorphous film, so those and their trends with composition are unchecked. HSE06's gap of amorphous InGaZnO₄ is 21% under measured ones, and DD-PBE0's and HISS's are 8 to 9% over."], "members": [{"member": "cell 1, site 143 (InZn2)", "note": "Its defect led to a lower form of the cell.", "r²SCAN": 3.16, "HSE06": 3.03, "DD-PBE0": 3.03, "HISS": 3.18, "HSE06, relaxed": 3.03}, {"member": "cell 2, site 155 (InGaZn2)", "r²SCAN": 4.73, "HSE06": 4.64, "DD-PBE0": 4.64, "HISS": 4.82, "HSE06, relaxed": 4.63}, {"member": "cell 3, site 135 (In4)", "note": "Its defect led to a lower form of the cell.", "r²SCAN": 4.08, "HSE06": 3.87, "DD-PBE0": 3.88, "HISS": 4.11, "HSE06, relaxed": 3.84}, {"member": "cell 4, site 109 (GaZn3)", "r²SCAN": 3.64, "HSE06": 3.46, "DD-PBE0": 3.45, "HISS": 3.49, "HSE06, relaxed": 3.48}, {"member": "cell 5, site 154 (In3Zn)", "r²SCAN": 3.63, "HSE06": 3.53, "DD-PBE0": 3.54, "HISS": 3.81, "HSE06, relaxed": 3.53}, {"member": "cell 6, site 119 (In3Zn)", "r²SCAN": 4.02, "HSE06": 3.77, "DD-PBE0": 3.77, "HISS": 3.93, "HSE06, relaxed": 3.76}, {"member": "cell 7, site 161 (In2Zn2)", "r²SCAN": 4.0, "HSE06": 3.87, "DD-PBE0": 3.87, "HISS": 4.07, "HSE06, relaxed": 3.87}], "agreement": {"margin": 0.05, "all methods": {"on_each_member's_sign": {"agree": 7, "disagree": 0}, "on_each_pair's_order": {"agree": 18, "disagree": 0, "too_close_to_tell": 3}}, "HSE06 against r²SCAN": {"on_each_member's_sign": {"agree": 7, "disagree": 0}, "on_each_pair's_order": {"agree": 18, "disagree": 0, "too_close_to_tell": 3}, "mean_difference": -0.156, "mean_absolute_difference_as_percent_of_the_mean_size": 4.0, "mean_absolute_difference_in_changes_between_members_as_percent_of_their_mean_size": 12.5}, "DD-PBE0 against r²SCAN": {"on_each_member's_sign": {"agree": 7, "disagree": 0}, "on_each_pair's_order": {"agree": 18, "disagree": 0, "too_close_to_tell": 3}, "mean_difference": -0.154, "mean_absolute_difference_as_percent_of_the_mean_size": 4.0, "mean_absolute_difference_in_changes_between_members_as_percent_of_their_mean_size": 12.7}, "HISS against r²SCAN": {"on_each_member's_sign": {"agree": 7, "disagree": 0}, "on_each_pair's_order": {"agree": 18, "disagree": 0, "too_close_to_tell": 3}, "mean_difference": 0.0214, "mean_absolute_difference_as_percent_of_the_mean_size": 2.3, "mean_absolute_difference_in_changes_between_members_as_percent_of_their_mean_size": 23.4}, "HSE06, relaxed against r²SCAN": {"on_each_member's_sign": {"agree": 7, "disagree": 0}, "on_each_pair's_order": {"agree": 18, "disagree": 0, "too_close_to_tell": 3}, "mean_difference": -0.16, "mean_absolute_difference_as_percent_of_the_mean_size": 4.1, "mean_absolute_difference_in_changes_between_members_as_percent_of_their_mean_size": 13.2}}}, {"quantity": "the barrier of the lowest hop found at charge 0 (from two H on metals to one H on metal and a hydroxyl), in eV"}, {"quantity": "the barrier of the lowest hop found at charge 0 (from two H on metals to H₂), in eV"}, {"quantity": "the barrier of the lowest hop found at charge 0 (H moves among the metals), in eV"}, {"quantity": "the energy of filling the same site's vacancy from H₂, from charge 0 to 0, for each H and with electrons at the conduction edge, in eV", "methods_and_checks": ["Plane-wave PAW DFT, in periodic amorphous cells of about 72 metal atoms that a learned potential quenched and r²SCAN relaxed. r²SCAN found the structures, and the hybrids are single points there. DD-PBE0 has 1/ε∞ of exact exchange, and HISS is a double range-separated hybrid. \"HSE06, relaxed\" is no single point, but has each structure converged again in HSE06. At each charge DFT relaxed starting structures about the site, and for a full shell that stayed there a learned potential proposed more. The lowest form at the site was taken, which needn't be the lowest in the cell. Where hops were searched, it then settled, step by step, into any lower minimum that it reaches with its electrons kept, either over less than 0.2 eV or, if that minimum is no hop away, by a way no higher than its lowest hop. Values are for the settled form unless they say otherwise. At charge 0 only forms with both H on metals were searched, and others may lie lower. At +2, which was searched less widely, the pair is H₂, or one H on metal with a hydroxyl near it. A formation energy has the Fermi level at the conduction edge, counts O from ½O₂ and H from ½H₂ at rest, and has Kumagai and Oba's correction for a charge's images. A level (q/q′) is the Fermi level at which those charges tie. Levels are counted from the same method's conduction edge in the perfect cell, with its atoms at rest, so a negative one is in the gap and a positive one in the band. A site that has no such form, as one that traps nothing, has no value. From each method's conduction edge, 29 levels lay on average 0.57 eV higher in r²SCAN than in the RPA with G₀W₀'s edge, and 0.40 higher in HSE06 (19 and 14% of G₀W₀'s gap). DD-PBE0's and HISS's differed from the RPA's by 2 and 5% of it (root mean squares), though their gaps are 17% wider. In a larger sample r²SCAN's offset from the RPA was about 60% greater in Ga₂O₃ than in In-rich films, and HSE06's 35% (from seven and eight levels), so both probably understate a fall in levels with Ga. Shallow forms may ionise in a larger cell, and are commonest in films with little Ga. We found no measured thermodynamic level or formation energy of this defect in an amorphous film, so those and their trends with composition are unchecked. HSE06's gap of amorphous InGaZnO₄ is 21% under measured ones, and DD-PBE0's and HISS's are 8 to 9% over."], "members": [{"member": "cell 2, site 155 (InGaZn2)", "note": "The bare vacancy is shallow in r²SCAN.", "r²SCAN": 0.67, "HSE06": 0.71, "DD-PBE0": 0.68, "HISS": 0.54, "HSE06, relaxed": 0.75}, {"member": "cell 4, site 109 (GaZn3)", "r²SCAN": -0.11, "HSE06": -0.14, "DD-PBE0": -0.17, "HISS": -0.36, "HSE06, relaxed": -0.14}, {"member": "cell 5, site 154 (In3Zn)", "note": "The bare vacancy is shallow in r²SCAN.", "r²SCAN": 0.02, "HSE06": 0.05, "DD-PBE0": 0.03, "HISS": -0.08, "HSE06, relaxed": 0.05}, {"member": "cell 6, site 119 (In3Zn)", "note": "The bare vacancy is shallow in r²SCAN.", "r²SCAN": 0.43, "HSE06": 0.4, "DD-PBE0": 0.37, "HISS": 0.21, "HSE06, relaxed": 0.42}, {"member": "cell 7, site 161 (In2Zn2)", "r²SCAN": -0.04, "HSE06": 0.0, "DD-PBE0": -0.02, "HISS": -0.1, "HSE06, relaxed": 0.0}], "agreement": {"margin": 0.05, "all methods": {"on_each_member's_sign": {"agree": 3, "disagree": 0, "too_close_to_tell": 2}, "on_each_pair's_order": {"agree": 9, "disagree": 0, "too_close_to_tell": 1}}, "HSE06 against r²SCAN": {"on_each_member's_sign": {"agree": 3, "disagree": 0, "too_close_to_tell": 2}, "on_each_pair's_order": {"agree": 9, "disagree": 0, "too_close_to_tell": 1}, "mean_difference": 0.01, "mean_absolute_difference_as_percent_of_the_mean_size": 13.4, "mean_absolute_difference_in_changes_between_members_as_percent_of_their_mean_size": 10.3}, "DD-PBE0 against r²SCAN": {"on_each_member's_sign": {"agree": 3, "disagree": 0, "too_close_to_tell": 2}, "on_each_pair's_order": {"agree": 9, "disagree": 0, "too_close_to_tell": 1}, "mean_difference": -0.016, "mean_absolute_difference_as_percent_of_the_mean_size": 12.6, "mean_absolute_difference_in_changes_between_members_as_percent_of_their_mean_size": 11.3}, "HISS against r²SCAN": {"on_each_member's_sign": {"agree": 3, "disagree": 0, "too_close_to_tell": 2}, "on_each_pair's_order": {"agree": 9, "disagree": 0, "too_close_to_tell": 1}, "mean_difference": -0.152, "mean_absolute_difference_as_percent_of_the_mean_size": 59.8, "mean_absolute_difference_in_changes_between_members_as_percent_of_their_mean_size": 24.6}, "HSE06, relaxed against r²SCAN": {"on_each_member's_sign": {"agree": 3, "disagree": 0, "too_close_to_tell": 2}, "on_each_pair's_order": {"agree": 9, "disagree": 0, "too_close_to_tell": 1}, "mean_difference": 0.022, "mean_absolute_difference_as_percent_of_the_mean_size": 15.0, "mean_absolute_difference_in_changes_between_members_as_percent_of_their_mean_size": 13.3}}}, {"quantity": "the energy of filling the same site's vacancy from H₂, from charge +2 to 0, for each H and with electrons at the conduction edge, in eV", "methods_and_checks": ["Plane-wave PAW DFT, in periodic amorphous cells of about 72 metal atoms that a learned potential quenched and r²SCAN relaxed. r²SCAN found the structures, and the hybrids are single points there. DD-PBE0 has 1/ε∞ of exact exchange, and HISS is a double range-separated hybrid. \"HSE06, relaxed\" is no single point, but has each structure converged again in HSE06. At each charge DFT relaxed starting structures about the site, and for a full shell that stayed there a learned potential proposed more. The lowest form at the site was taken, which needn't be the lowest in the cell. Where hops were searched, it then settled, step by step, into any lower minimum that it reaches with its electrons kept, either over less than 0.2 eV or, if that minimum is no hop away, by a way no higher than its lowest hop. Values are for the settled form unless they say otherwise. At charge 0 only forms with both H on metals were searched, and others may lie lower. At +2, which was searched less widely, the pair is H₂, or one H on metal with a hydroxyl near it. A formation energy has the Fermi level at the conduction edge, counts O from ½O₂ and H from ½H₂ at rest, and has Kumagai and Oba's correction for a charge's images. A level (q/q′) is the Fermi level at which those charges tie. Levels are counted from the same method's conduction edge in the perfect cell, with its atoms at rest, so a negative one is in the gap and a positive one in the band. A site that has no such form, as one that traps nothing, has no value. From each method's conduction edge, 29 levels lay on average 0.57 eV higher in r²SCAN than in the RPA with G₀W₀'s edge, and 0.40 higher in HSE06 (19 and 14% of G₀W₀'s gap). DD-PBE0's and HISS's differed from the RPA's by 2 and 5% of it (root mean squares), though their gaps are 17% wider. In a larger sample r²SCAN's offset from the RPA was about 60% greater in Ga₂O₃ than in In-rich films, and HSE06's 35% (from seven and eight levels), so both probably understate a fall in levels with Ga. Shallow forms may ionise in a larger cell, and are commonest in films with little Ga. We found no measured thermodynamic level or formation energy of this defect in an amorphous film, so those and their trends with composition are unchecked. HSE06's gap of amorphous InGaZnO₄ is 21% under measured ones, and DD-PBE0's and HISS's are 8 to 9% over."], "members": [{"member": "cell 4, site 109 (GaZn3)", "r²SCAN": 0.45, "HSE06": 0.3, "DD-PBE0": -0.06, "HISS": -0.15, "HSE06, relaxed": 0.26}, {"member": "cell 5, site 154 (In3Zn)", "r²SCAN": 0.63, "HSE06": 0.48, "DD-PBE0": 0.13, "HISS": 0.1, "HSE06, relaxed": 0.44}, {"member": "cell 6, site 119 (In3Zn)", "r²SCAN": 0.91, "HSE06": 0.72, "DD-PBE0": 0.36, "HISS": 0.25, "HSE06, relaxed": 0.7}, {"member": "cell 7, site 161 (In2Zn2)", "r²SCAN": 0.34, "HSE06": 0.16, "DD-PBE0": -0.19, "HISS": -0.27, "HSE06, relaxed": 0.14}], "agreement": {"margin": 0.05, "all methods": {"on_each_member's_sign": {"agree": 2, "disagree": 2}, "on_each_pair's_order": {"agree": 6, "disagree": 0}}, "HSE06 against r²SCAN": {"on_each_member's_sign": {"agree": 4, "disagree": 0}, "on_each_pair's_order": {"agree": 6, "disagree": 0}, "mean_difference": -0.168, "mean_absolute_difference_as_percent_of_the_mean_size": 28.8, "mean_absolute_difference_in_changes_between_members_as_percent_of_their_mean_size": 7.9}, "DD-PBE0 against r²SCAN": {"on_each_member's_sign": {"agree": 2, "disagree": 2}, "on_each_pair's_order": {"agree": 6, "disagree": 0}, "mean_difference": -0.522, "mean_absolute_difference_as_percent_of_the_mean_size": 89.7, "mean_absolute_difference_in_changes_between_members_as_percent_of_their_mean_size": 9.0}, "HISS against r²SCAN": {"on_each_member's_sign": {"agree": 2, "disagree": 2}, "on_each_pair's_order": {"agree": 6, "disagree": 0}, "mean_difference": -0.6, "mean_absolute_difference_as_percent_of_the_mean_size": 103.0, "mean_absolute_difference_in_changes_between_members_as_percent_of_their_mean_size": 21.2}, "HSE06, relaxed against r²SCAN": {"on_each_member's_sign": {"agree": 4, "disagree": 0}, "on_each_pair's_order": {"agree": 6, "disagree": 0}, "mean_difference": -0.198, "mean_absolute_difference_as_percent_of_the_mean_size": 33.9, "mean_absolute_difference_in_changes_between_members_as_percent_of_their_mean_size": 3.7}}}]}